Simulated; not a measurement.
{"material": "amorphous Al₇₉Si₁₆Ti₅ oxide", "nominal_atomic_percent": {"Al": 30.33, "O": 61.61, "Si": 6.14, "Ti": 1.92}, "how_its_cells_were_made": "The learned potential PET-MAD-S 1.6 cooled 6 melts of about 99 atoms (starting temperature 3000 to 3600 K) at 66 to 79 K/ps, with its pressure corrected to DFT's, to 45% of their starting temperature, and then to 300 K in a few ps. VASP, in r²SCAN+rVV10 without spin, then relaxed each glass's atoms and volume at 0 K. Springs kept the hot anions from pairing. So fast a quench leaves more disorder than a real glass has, and the composition may really crystallise or unmix.", "cell": "Number 5 of 6. One cell's values scatter about the glass's.", "atoms_in_the_cell": {"Al": 30, "O": 61, "Si": 6, "Ti": 2}, "structure": {"method": "A learned potential's quench, last relaxed in r²SCAN+rVV10 by our DFT code.", "cubic_cell_side_angstrom": 10.499, "positions_angstrom": {"Al": [[3.4, 0.27, 6.43], [8.93, 5.33, 5.94], [9.19, 2.4, 1.3], [7.03, 10.13, 2.74], [2.7, 6.67, 2.65], [9.58, 8.65, 3.7], [5.43, 9.36, 8.03], [1.43, 0.51, 2.23], [2.39, 8.36, 7.72], [3.77, 1.69, 0.53], [5.46, 1.84, 8.33], [4.02, 3.85, 3.38], [6.99, 4.59, 2.36], [4.12, 4.35, 0.78], [7.88, 0.14, 7.67], [7.18, 3.45, 7.02], [4.01, 7.49, 10.44], [6.87, 8.53, 5.35], [5.48, 7.47, 2.92], [6.8, 0.68, 10.47], [1.82, 9.12, 0.42], [9.93, 5.62, 2.91], [3.84, 3.64, 6.39], [6.09, 5.39, 9.95], [8.34, 5.86, 8.87], [9.59, 10.13, 1.1], [5.85, 5.56, 5.02], [6.63, 8.51, 0.08], [8.75, 6.98, 0.94], [9.61, 7.84, 6.74]], "O": [[6.43, 8.77, 3.64], [8.56, 6.57, 7.34], [2.69, 0.34, 0.9], [0.56, 2.39, 5.55], [2.65, 8.39, 9.48], [9.05, 9.27, 7.64], [4.31, 4.7, 5.08], [9.69, 6.11, 10.06], [1.18, 2.54, 8.41], [7.27, 6.75, 10.07], [6.27, 10.02, 1.16], [5.9, 3.56, 3.55], [5.43, 7.58, 1.22], [5.28, 3.21, 7.27], [8.4, 1.02, 0.5], [0.56, 5.08, 1.66], [2.5, 7.39, 5.94], [0.62, 8.16, 7.74], [5.33, 1.61, 10.11], [7.19, 1.8, 7.99], [8.39, 5.43, 1.73], [9.59, 0.99, 7.62], [6.47, 1.01, 3.56], [9.22, 4.93, 4.29], [3.15, 1.98, 5.89], [0.51, 8.62, 4.74], [1.36, 4.86, 9.68], [3.28, 3.15, 9.97], [0.7, 9.43, 1.83], [4.11, 8.41, 7.2], [5.25, 8.35, 9.45], [3.98, 2.82, 1.83], [6.31, 5.99, 3.37], [5.54, 7.3, 5.57], [9.66, 3.51, 0.04], [4.33, 5.73, 10.03], [0.02, 1.37, 1.72], [5.96, 4.39, 0.89], [1.35, 6.32, 3.72], [3.66, 5.25, 2.26], [1.9, 0.83, 3.85], [7.11, 4.97, 6.01], [8.57, 8.19, 5.18], [8.45, 8.69, 0.55], [9.61, 7.34, 2.53], [3.88, 7.51, 3.78], [1.97, 10.17, 7.32], [8.79, 9.98, 2.83], [9.14, 3.95, 7.17], [6.65, 9.64, 6.67], [3.92, 9.7, 5.14], [0.03, 6.4, 5.98], [4.56, 0.45, 7.77], [6.92, 10.04, 9.12], [7.55, 2.49, 5.44], [7.09, 4.6, 8.73], [8.05, 2.95, 2.61], [2.8, 4.37, 7.55], [0.32, 9.92, 9.98], [2.71, 7.7, 1.25], [2.41, 3.45, 3.95]], "Si": [[0.07, 4.82, 0.16], [7.07, 2.43, 3.92], [2.18, 3.74, 8.87], [3.99, 8.1, 5.45], [1.93, 2.16, 4.71], [1.12, 7.15, 5.07]], "Ti": [[10.33, 2.57, 7.18], [0.23, 9.98, 8.19]]}}, "density": {"method": "The volume that VASP's r²SCAN+rVV10 gave after the learned potential's quench.", "known_error": "It was 4% from the measured density (root mean square) in 45 oxide glasses and dense films.", "g_per_cm3": 2.94}, "thermal_conductivity": {"method": "Calculated by the harmonic theory of Allen and Feldman, in r²SCAN+rVV10 without spin, by our plane-wave PAW DFT code. That relaxed the cell's atoms again at its volume, to 0.003 eV/Å, and found its force constants by perturbation theory, at 500 eV and Γ. They were interpolated to 4×4×4 wavevectors, with the long-ranged forces of the Born charges. A mode's diffusivity sums its couplings to the others by the heat flux, and we gave that sum's delta function a Gaussian's standard deviation of 1.6 meV, which is four spacings of the lower half of the modes. The modes have Bose–Einstein statistics, and the structure is frozen at every temperature. Anharmonicity, the long free paths of sound waves, any electrons' heat and a film's interfaces are left out.", "known_error": "It usually reads low, and it failed its check on films. For about 55 bulk oxide glasses at room temperature, it gave a median 0.8 of the measured value, and 0.65 to 1.1 for eight in ten. About a quarter of those were measured as diffusivities, which we multiplied by our own heat capacities. For 19 oxide and nitride films the median was 0.8 too, but that range was 0.5 to 1.6, and it predicted the changes between one laboratory's films no better than assuming none. In–Zn and In–Ga–Zn oxides read 0.45 to 0.75, and no oxide of Hf or Zr could be checked. Other temperatures are nearly unchecked, and the cold values can be much lower still, as Si₃N₄'s was at 100 K.", "at_300_k_w_per_m_k": 1.24, "along_x_y_and_z_at_300_k_w_per_m_k": [1.3, 1.11, 1.29], "by_temperature_w_per_m_k": {"100 K": 0.485, "150 K": 0.758, "200 K": 0.966, "250 K": 1.12, "300 K": 1.24, "400 K": 1.38, "500 K": 1.47, "600 K": 1.53}}, "dielectric_response": {"method": "Perturbation theory in r²SCAN+rVV10 by our DFT code, on a shifted 2×2×2 mesh, with the ions' part from the harmonic modes at Γ. One soft mode can dominate that part in a cell.", "known_error": "These weren't themselves checked against measurements. In 356 oxide cells both constants were a median 2% above those of a method in VASP, whose static constant erred by about 25% against measured oxides. That one was 1.6 to 1.8 times too high for five of nine films with much La or Zr, and only 0.4 to 0.6 of the four highest measured constants, those of Nb₂O₅, SrTa₂O₆, LaLuO₃ and a bismuth borate.", "electronic_dielectric_constant": 2.73, "static_dielectric_constant": 6.9, "mean_born_charges_e": {"Al": 2.76, "O": -1.8, "Si": 3.2, "Ti": 3.76}}, "run_times": ["r²SCAN+rVV10 relaxation, perturbation theory with a field and Allen–Feldman sums in our DFT code (99 atoms): 333 s on 16 vCPUs (AMD EPYC)."]}